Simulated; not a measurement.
{"formula": "Y5Zn2Bi", "space_group": "I4/mcm", "property": "magnetic ordering temperature, exchange couplings and magnons", "method": {"name": "r²SCAN linear response, with a classical Monte Carlo", "program": "The DFT code and UppASD 6.0.2"}, "notes": ["The spins are turned slightly, with all the electrons free to relax, and the energy is mapped on E = −Σ J e·e over pairs of unit vectors, so a positive J favours parallel spins.", "The model leaves out anisotropy, which can hold a collinear order against a small gain.", "The Curie–Weiss temperature is much rougher than an ordering temperature, and can have the wrong sign where couplings compete.", "A coupling's neighbours are the number of such pairs that an atom of its first site has, on average.", "An element's sites are numbered as they come in the structure.", "The values leave out spin–orbit coupling."], "caution": "Some of these results are doubtful; see the notes after them.", "values": {"curie_temperature_K": null, "mean_field_temperature_K": null, "curie_weiss_temperature_K": 6.3, "model_keeps_the_order": false, "magnon_bandwidth_meV": null, "mean_spins_with_what_they_induce_μB": {"Y1": 0.37}, "chief_couplings": [{"pair": "Y1–Y1", "distance_Å": 5.76, "neighbours": 4, "J_meV": -0.36}, {"pair": "Y1–Y1", "distance_Å": 8.15, "neighbours": 4, "J_meV": 0.14}, {"pair": "Y1–Y1", "distance_Å": 8.66, "neighbours": 8, "J_meV": 0.09}, {"pair": "Y1–Y1", "distance_Å": 10.4, "neighbours": 8, "J_meV": 0.05}, {"pair": "Y1–Y1", "distance_Å": 11.52, "neighbours": 4, "J_meV": -0.18}, {"pair": "Y1–Y1", "distance_Å": 12.88, "neighbours": 8, "J_meV": 0.12}]}, "structure": {"cell": {"a": 8.147, "c": 12.942}, "sites": [["Y", "4c", 0, 0, 0], ["Y", "16l", 0.1537, 0.6537, 0.1415], ["Zn", "8h", 0.3612, 0.8612, 0], ["Bi", "4a", 0, 0, 0.25]], "relaxed_in": "r²SCAN", "starting_structure": "a calculated one from the Alexandria database"}, "ground_state": {"method": "r²SCAN", "program": "dft", "energy_above_hull_meV_per_atom": 0, "magnetic_order": "ferromagnetic", "kind_of_order_is_decided_in_this_method": false}, "notes_on_the_results": {"notes": ["No d or f shell in it has a moment of over 0.25 μB, so the model takes the atoms with the largest moments for its spins. Such moments needn't act as rigid spins, so its temperatures may be far off.", "In this calculation it is a metal.", "All of one atom's couplings add up to: Y1 +1.63 meV. The model fades them out between 12 and 24 Å, and each sum is of the faded ones, though the chief couplings are given whole. Couplings that aren't listed change these sums markedly.", "Cooled in UppASD, the model ends in a spiral with a period of about 8.9 Å, 0.22 meV per spin below this order. That gain is 21.5% of the cooled state's energy. In that state the Y1–Y1 pairs at 5.76 Å that are parallel in this order have a mean cosine of −0.50, and the Y1–Y1 pairs at 11.52 Å that are parallel in this order have a mean cosine of −0.50.", "In a classical Monte Carlo (UppASD) the cooled state orders at 5.2 K, against 8.0 K in mean field. Since that state isn't the collinear order that was calculated, neither of its temperatures is given as a value. Couplings from small turns may not hold so far from the calculated order, so they suggest only that turning some spins would lower it. Moments this small change their size as they turn, which the model leaves out, so the temperatures may be wrong by a factor of two or more.", "The response is on a k-mesh of 216 points, with a smearing of 0.1 eV.", "A metal's distant couplings converge slowly. In our test on 142 metals of up to 16 atoms, by the force theorem, a k-mesh 1.5 times as fine, with the couplings faded out by 36 Å, changed the mean-field temperature by a median 1%. It changed those stiffnesses and magnon speeds that we would give as values by a median 3%, and one in ten by over 14%, and it reversed the order's stability against small turns in 9 of the metals.", "The remaining notes are on the crystal's structure and ground state.", "DFT often gives a metal weak moments that the real one lacks, so this one's may not be real."]}, "run_times": {"this_property": ["r²SCAN single point (16 atoms, 75 k-points, spin-polarised, light settings): 31 s on 4 vCPUs (AMD EPYC).", "r²SCAN single point with exchange couplings (16 atoms, 6×6×6 k-mesh, spin-polarised): 31 min on 16 vCPUs (Intel Xeon).", "UppASD, classical Heisenberg Monte Carlo temperature scan with the model's ground state (2 spins and 270 couplings per cell, supercells of some thousands of spins): 5.1 min on 2 vCPUs (Intel Xeon).", "Together these used 8.4 vCPU-hours."]}}